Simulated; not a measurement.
{"formula": "Na3Sr2UO6", "space_group": "C2/m", "property": "Bader charges", "method": {"name": "r²SCAN+U (U = 1 eV on uranium), with Bader's analysis of the density", "program": "our DFT code", "known_error": "In our tests on over 100 crystals, our DFT code's and VASP's mean charges of an element differed by 0.01 e in the median, and by about 0.3 e at most, in perchlorates, where our DFT code's match a calculation with all the electrons."}, "notes": ["A Bader charge is not an oxidation state: in a salt it's usually smaller, and in an alloy it also counts how the atoms share the space.", "Our own script averages the atoms' charges, and gives any maximum of the density on a bond between two like atoms of a non-metal or metalloid to those atoms.", "The values leave out spin–orbit coupling.", "The remaining notes are on the crystal's structure and ground state.", "The ground state's moments on uranium are the spins alone, without the orbital moments that spin–orbit coupling brings. The real moments on uranium, and their order, may be quite different, or they may vanish.", "In our tests on UO₂, CeO₂ and CeF₃, the gap in r²SCAN+U was about 1 to 3 eV too narrow (against the measured gaps in Chen and Kaltsoyannis, J. Phys. Chem. C 126, 11426, 2022; Lukens et al., Chemical Science, 2023; and Itoh et al., Journal of Luminescence, 2009).", "With spin–orbit coupling a gap in r²SCAN+U is usually too narrow, so it needn't be nearer the real one than the gap without.", "r²SCAN+U can choose the wrong magnetic order, or give one to a crystal that really has none."], "caution": "The crystal's structure or ground state is in some doubt; see the notes after the results.", "values": {"mean_charges_e": {"Na": 0.87, "Sr": 1.55, "U": 2.69, "O": -1.4}, "mean_basin_volumes_Å3": {"Na": 9.1, "Sr": 16.9, "U": 15.6, "O": 17.8}}, "structure": {"cell": {"a": 6.168, "b": 10.756, "c": 5.896, "beta": 110.3}, "sites": [["Na", "2a", 0, 0, 0], ["Na", "4g", 0, 0.3455, 0], ["Sr", "4h", 0, 0.1677, 0.5], ["U", "2d", 0, 0.5, 0.5], ["O", "4i", 0.2763, 0, 0.7135], ["O", "8j", 0.2185, 0.3541, 0.7219]], "relaxed_in": "r²SCAN+U (U = 1 eV on uranium)", "starting_structure": "a calculated one from the Alexandria database"}, "ground_state": {"method": "r²SCAN+U", "program": "our DFT code", "energy_above_hull_meV_per_atom": 0, "magnetic_order": "ferromagnetic", "kind_of_order_is_decided_in_this_method": false}, "notes_on_the_results": {"notes": ["The remaining notes are on the crystal's structure and ground state.", "The magnetic order is undecided, since the lowest states are too close to rank with confidence.", "The gap depends on the order: in r²SCAN+U and on the same k-points, another state, with opposed spins and no net moment, has a gap that is 0.11 eV wider."]}, "run_times": {"this_property": ["Our DFT code, r²SCAN+U single point with Bader charges (12 atoms, 240 k-points, spin-polarised): 31 s on 16 vCPUs (Intel Xeon)."]}}